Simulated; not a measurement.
{"material": "amorphous SiO₂/largely crystalline HfO₂ with an oxide layer of 75% Th and 25% Ge", "family": "dipole layers between amorphous silica and largely crystalline hafnia", "design": {"dopant": "Ge", "codopant": "Th", "share": 75}, "added_cations_1e14_per_cm2": {"Ge": 1.81, "Th": 5.44}, "method": "Learned potentials made this structure. NEP89 quenched the two films, and PET-MAD relaxed them, and then, with every mass set to 25 u, melted the middle of the stack at 5000 K, held it at 3200 K for 4.5 ps, cooled it to 1400 K in 9 ps and then to 100 K, and relaxed it. r²SCAN at 500 eV (PAW, Γ point, dipole correction) then relaxed it for up to 12 steps, towards 0.12 eV/Å. Atoms tagged 0 stayed where the potentials put them, and those tagged 2 moved as one body. The undoped stacks' and crystalline oxides' values were calculated beforehand in the DFT code, with the same PAW files. A threshold shift is the vacuum step of a blank, which is the same stack with a layer of HfO₂, less this stack's.", "check_against_measurements": "This method missed its check: for six elements, differences between mean shifts were 0.32 V off, where 0.25 was allowed and predicting no change gives 0.44. That supports a large change's direction, and not its size. The other quantities are unchecked. No measured shift was compared for Ge. No measured shift was compared for Th.", "limits": "There is no silicon channel, gate metal or fixed charge, and the layer was put at the interface by hand. The potentials have no explicit long-range electrostatics. PET-MAD's energies favour large dipoles more than r²SCAN's do, so it probably exaggerates differences between layers. The slab's free faces can set its gap. The melt's height is fixed by an assumed volume for each oxide, which the added thickness mostly repeats.", "note": "This is one small glass. Its step scatters from glass to glass by 0.6 to 1.2 V, depending on the layer, so only the mean of many is a prediction. A state's shares are as the DFT code divides it among the atoms, and another division would give other shares.", "zero_of_the_shifts": "The blank only adds HfO₂ to HfO₂, which should shift nothing, yet its vacuum step lies 0.26 ± 0.05 V from that of the stack with no layer, for an unknown cause. So the zero of these shifts is unsure by about that much, and those from the blank were mostly more negative than the measured ones.", "threshold_shift_of_all_cells_V": {"mean": -0.305, "standard_error": 0.062, "cells": 126, "mean_from_the_stack_with_no_layer": -0.036}, "r2SCAN": {"vacuum_step_hafnia_less_silica_eV": 0.465, "slab_gap_eV": 3.183, "highest_filled_state_shares": {"O": 0.96, "Si": 0.0, "Hf": 0.04, "Th": 0.0, "Ge": 0.0}, "lowest_empty_state_shares": {"O": 0.6, "Si": 0.13, "Hf": 0.03, "Th": 0.15, "Ge": 0.09}, "threshold_shift_V": -2.319, "largest_force_left_eV_per_angstrom": 0.077, "dopants": {"Ge": {"effective_coordination_number": 3.97, "oxygen_bond_angstrom": 1.755, "share_of_its_oxygens_on_Si": 0.5, "share_of_its_oxygens_on_Hf": 0.25}, "Th": {"effective_coordination_number": 4.98, "oxygen_bond_angstrom": 2.288, "share_of_its_oxygens_on_Si": 0.42, "share_of_its_oxygens_on_Hf": 0.46}}, "Si_O_Si_bridges": 41, "oxygens_on_one_Si": 14, "O_O_bonds": 0}, "structure_from_the_learned_potentials": {"cell_angstrom": [10.5, 10.5, 30.0], "elements": "O O O O O O O O O O Si O O Si O Si O Si Si Si O O Si O Si Si O O O O O O O O O Si Si Si Si O O O O Si Si Si Si O O O O O O Si O Si Si Si O Si Si O O O Si O O O O O O O Hf O O Hf O O O Hf Hf O Hf O Hf Hf Hf Hf O Hf O O Hf O O O Hf Hf Hf O O O O O O O O O O O O Hf Hf O Hf Hf O O O Hf O O Hf O O O O O Hf O O O O O O Hf O O Hf O O O O Hf O Th Th O O O Ge O O O O O Th Ge O O O O O O O Th Th Th", "tags": "000000101001100110010111001110000001011111110011010100101011101010111111111211222211112211212122112222211112221211221211111121212122122122112222111111111111111111111111", "positions_angstrom": [[5.554, 1.892, 6.374], [6.562, 4.452, 5.865], [10.26, 9.547, 7.811], [0.335, 1.472, 8.93], [4.855, 10.169, 7.738], [3.696, 0.195, 5.397], [5.17, 9.102, 12.64], [0.95, 10.071, 5.484], [0.642, 9.17, 11.868], [6.982, 8.707, 7.839], [5.445, 3.518, 6.668], [6.997, 1.781, 18.332], [4.337, 0.909, 11.612], [2.313, 3.588, 6.301], [0.058, 5.784, 8.076], [4.651, 6.34, 9.63], [2.354, 8.852, 13.934], [0.138, 5.9, 6.462], [1.889, 1.726, 8.533], [6.11, 9.794, 15.617], [4.656, 7.613, 8.643], [3.698, 5.147, 9.05], [1.268, 7.664, 14.482], [7.63, 3.706, 10.064], [2.177, 0.62, 5.857], [10.296, 10.442, 9.139], [6.8, 4.266, 12.592], [3.211, 8.982, 11.069], [6.984, 1.819, 12.062], [8.821, 9.131, 5.78], [3.919, 3.954, 6.21], [5.776, 3.847, 8.258], [0.394, 7.495, 6.112], [2.238, 0.575, 7.466], [6.264, 9.827, 5.598], [4.613, 9.826, 11.355], [7.304, 8.705, 6.225], [3.139, 1.925, 11.222], [0.528, 6.032, 9.657], [8.892, 8.112, 12.19], [9.206, 10.106, 10.287], [6.141, 5.843, 9.978], [2.501, 10.218, 16.508], [3.052, 4.812, 10.519], [7.601, 5.665, 6.308], [6.919, 4.729, 9.062], [7.282, 5.495, 13.593], [7.478, 9.122, 16.139], [7.612, 5.646, 7.93], [3.816, 6.217, 11.127], [9.173, 5.46, 5.861], [9.133, 0.163, 12.871], [2.057, 3.175, 7.849], [10.387, 9.056, 6.268], [1.287, 9.958, 9.638], [5.102, 0.3, 6.254], [9.734, 6.712, 12.343], [5.566, 8.991, 8.604], [1.454, 4.829, 10.318], [1.675, 8.818, 10.641], [7.693, 3.265, 11.631], [7.103, 7.134, 5.771], [9.572, 9.889, 19.175], [1.957, 2.213, 5.435], [9.556, 9.521, 11.793], [1.336, 4.87, 5.951], [5.638, 9.55, 10.115], [9.856, 6.166, 10.791], [1.804, 1.733, 12.043], [1.413, 7.392, 9.889], [2.998, 1.704, 9.656], [4.656, 5.575, 17.355], [4.988, 2.224, 17.639], [8.745, 4.148, 17.263], [8.38, 7.673, 20.855], [1.351, 7.15, 23.07], [9.566, 1.051, 16.713], [6.735, 6.189, 19.037], [8.35, 5.784, 24.546], [10.101, 4.485, 24.175], [4.853, 1.901, 23.073], [4.853, 5.781, 24.542], [9.886, 5.56, 18.199], [8.416, 2.073, 20.918], [2.704, 6.126, 17.259], [10.23, 8.526, 20.426], [6.599, 9.733, 24.172], [6.603, 4.488, 24.173], [6.448, 6.834, 13.327], [6.686, 1.274, 20.31], [6.599, 8.261, 22.78], [5.151, 3.429, 19.205], [1.35, 1.899, 23.075], [3.042, 5.846, 19.34], [1.349, 8.59, 24.596], [8.349, 0.532, 24.55], [4.037, 9.556, 17.835], [10.187, 2.896, 20.421], [10.099, 9.735, 24.173], [3.102, 3.01, 22.789], [10.101, 3.011, 22.787], [8.348, 8.59, 24.592], [4.854, 3.341, 24.6], [1.137, 4.978, 17.456], [3.468, 1.066, 18.502], [2.778, 7.975, 18.063], [4.846, 7.068, 20.824], [4.847, 0.532, 24.545], [10.101, 8.26, 22.783], [3.101, 8.262, 22.783], [4.087, 9.462, 19.878], [8.35, 7.149, 23.068], [4.97, 5.332, 19.403], [5.34, 0.239, 16.723], [4.85, 7.149, 23.069], [3.102, 4.485, 24.175], [1.453, 1.982, 20.953], [1.351, 5.78, 24.544], [0.905, 0.751, 14.733], [6.542, 8.031, 20.097], [2.358, 6.756, 15.296], [9.855, 4.738, 19.965], [2.883, 7.757, 20.198], [5.666, 8.311, 18.162], [8.352, 3.342, 24.6], [6.881, 9.941, 19.965], [10.098, 5.732, 22.588], [8.862, 5.711, 13.244], [8.351, 1.898, 23.075], [0.851, 3.436, 15.174], [1.35, 3.339, 24.603], [3.093, 0.483, 22.589], [1.634, 9.564, 20.354], [3.101, 5.734, 22.589], [10.096, 0.483, 22.59], [2.939, 0.627, 20.505], [4.85, 8.589, 24.596], [6.598, 0.483, 22.589], [8.13, 2.434, 16.698], [4.794, 1.515, 20.952], [1.348, 0.53, 24.547], [6.602, 5.733, 22.586], [6.603, 3.012, 22.786], [3.099, 9.736, 24.174], [6.431, 0.254, 14.331], [9.611, 9.202, 17.149], [1.341, 2.145, 16.855], [0.041, 7.491, 18.723], [3.618, 1.139, 14.285], [8.454, 2.206, 14.522], [7.708, 1.036, 13.472], [6.993, 5.08, 15.106], [3.576, 3.535, 11.387], [0.214, 2.441, 18.627], [4.188, 5.082, 14.041], [0.675, 6.857, 13.151], [0.206, 2.468, 13.415], [2.448, 10.442, 14.765], [1.223, 7.167, 21.03], [9.241, 3.174, 11.937], [6.168, 2.697, 16.025], [5.07, 8.524, 15.437], [0.145, 8.317, 15.364], [8.714, 6.941, 17.136], [3.574, 3.012, 16.426], [4.737, 3.097, 14.373], [4.317, 7.255, 13.482], [6.641, 6.762, 16.679]]}, "structure_after_r2SCAN": {"cell_angstrom": [10.5, 10.5, 30.0], "elements": "O O O O O O O O O O Si O O Si O Si O Si Si Si O O Si O Si Si O O O O O O O O O Si Si Si Si O O O O Si Si Si Si O O O O O O Si O Si Si Si O Si Si O O O Si O O O O O O O Hf O O Hf O O O Hf Hf O Hf O Hf Hf Hf Hf O Hf O O Hf O O O Hf Hf Hf O O O O O O O O O O O O Hf Hf O Hf Hf O O O Hf O O Hf O O O O O Hf O O O O O O Hf O O Hf O O O O Hf O Th Th O O O Ge O O O O O Th Ge O O O O O O O Th Th Th", "tags": "000000101001100110010111001110000001011111110011010100101011101010111111111211222211112211212122112222211112221211221211111121212122122122112222111111111111111111111111", "positions_angstrom": [[5.554, 1.892, 6.374], [6.562, 4.452, 5.865], [10.26, 9.547, 7.811], [0.335, 1.472, 8.93], [4.855, 10.169, 7.738], [3.696, 0.195, 5.397], [5.17, 9.005, 12.612], [0.95, 10.071, 5.484], [0.722, 9.097, 11.837], [6.982, 8.707, 7.839], [5.445, 3.518, 6.668], [7.138, 1.541, 18.479], [4.436, 0.882, 11.553], [2.313, 3.588, 6.301], [0.058, 5.784, 8.076], [4.66, 6.342, 9.627], [2.471, 8.725, 13.936], [0.138, 5.9, 6.462], [1.889, 1.726, 8.533], [6.304, 9.57, 15.639], [4.656, 7.613, 8.643], [3.719, 5.163, 9.007], [1.358, 7.572, 14.505], [7.653, 3.673, 10.028], [2.177, 0.62, 5.857], [10.296, 10.442, 9.139], [6.904, 4.159, 12.523], [3.267, 8.994, 10.947], [7.124, 1.7, 12.046], [8.821, 9.131, 5.78], [3.919, 3.954, 6.21], [5.776, 3.847, 8.258], [0.394, 7.495, 6.112], [2.238, 0.575, 7.466], [6.264, 9.827, 5.598], [4.664, 9.784, 11.344], [7.304, 8.705, 6.225], [3.232, 1.906, 11.205], [0.563, 6.017, 9.653], [8.968, 8.044, 12.22], [9.244, 10.052, 10.302], [6.15, 5.842, 9.975], [2.733, 10.019, 16.513], [3.09, 4.783, 10.472], [7.601, 5.665, 6.308], [6.919, 4.729, 9.062], [7.36, 5.354, 13.557], [7.664, 8.885, 16.168], [7.612, 5.646, 7.93], [3.826, 6.192, 11.113], [9.173, 5.46, 5.861], [9.257, 0.088, 12.88], [2.057, 3.175, 7.849], [10.387, 9.056, 6.268], [1.289, 9.949, 9.611], [5.102, 0.3, 6.254], [9.81, 6.642, 12.375], [5.566, 8.991, 8.604], [1.494, 4.798, 10.275], [1.728, 8.797, 10.582], [7.804, 3.159, 11.583], [7.103, 7.134, 5.771], [9.832, 9.602, 19.313], [1.957, 2.213, 5.435], [9.636, 9.442, 11.796], [1.336, 4.87, 5.951], [5.709, 9.526, 10.108], [9.916, 6.132, 10.804], [1.929, 1.739, 12.076], [1.464, 7.369, 9.829], [3.001, 1.668, 9.647], [4.78, 5.411, 17.314], [5.143, 1.948, 17.76], [8.997, 3.84, 17.27], [8.658, 7.309, 20.925], [1.642, 6.774, 23.147], [9.707, 0.793, 16.772], [6.948, 5.87, 19.024], [8.642, 5.409, 24.623], [10.392, 4.109, 24.252], [5.144, 1.525, 23.15], [5.144, 5.406, 24.619], [10.045, 5.298, 18.28], [8.716, 1.696, 20.994], [2.818, 5.946, 17.295], [10.501, 8.214, 20.533], [6.89, 9.358, 24.249], [6.895, 4.113, 24.25], [6.539, 6.7, 13.307], [6.989, 0.855, 20.427], [6.89, 7.885, 22.857], [5.16, 3.22, 19.244], [1.641, 1.523, 23.152], [3.201, 5.637, 19.345], [1.641, 8.214, 24.672], [8.64, 0.156, 24.627], [4.242, 9.298, 17.889], [10.449, 2.604, 20.533], [10.39, 9.36, 24.25], [3.393, 2.635, 22.866], [10.392, 2.635, 22.864], [8.639, 8.215, 24.669], [5.145, 2.966, 24.677], [1.299, 4.724, 17.513], [3.665, 0.767, 18.578], [2.936, 7.782, 18.109], [5.094, 6.742, 20.872], [5.138, 0.156, 24.622], [10.392, 7.885, 22.86], [3.392, 7.886, 22.86], [4.328, 9.184, 19.935], [8.641, 6.773, 23.145], [5.115, 5.108, 19.367], [5.568, -0.016, 16.78], [5.141, 6.774, 23.146], [3.393, 4.109, 24.252], [1.73, 1.674, 21.044], [1.643, 5.405, 24.62], [1.117, 0.646, 14.758], [6.827, 7.642, 20.169], [2.397, 6.637, 15.351], [10.004, 4.413, 20.006], [3.127, 7.503, 20.28], [5.844, 8.001, 18.213], [8.643, 2.966, 24.677], [7.152, 9.54, 19.972], [10.389, 5.357, 22.665], [8.95, 5.619, 13.269], [8.642, 1.523, 23.152], [0.994, 3.294, 15.168], [1.641, 2.963, 24.68], [3.384, 0.108, 22.666], [1.89, 9.262, 20.478], [3.392, 5.358, 22.666], [10.388, 0.107, 22.667], [3.203, 0.336, 20.586], [5.142, 8.214, 24.673], [6.889, 0.108, 22.666], [8.267, 2.153, 16.809], [5.1, 1.187, 21.003], [1.639, 0.155, 24.624], [6.894, 5.358, 22.662], [6.895, 2.636, 22.863], [3.39, 9.361, 24.25], [6.611, 0.014, 14.334], [9.787, 8.962, 17.269], [1.476, 2.026, 16.878], [0.27, 7.206, 18.782], [3.836, 0.989, 14.287], [8.538, 2.05, 14.577], [7.801, 0.92, 13.482], [7.017, 4.857, 15.043], [3.669, 3.514, 11.29], [0.474, 2.099, 18.747], [4.216, 4.953, 14.032], [0.762, 6.78, 13.155], [0.269, 2.305, 13.455], [2.655, 10.32, 14.792], [1.492, 6.848, 21.103], [9.354, 3.084, 11.89], [6.323, 2.489, 16.17], [5.254, 8.307, 15.445], [0.214, 8.243, 15.341], [8.89, 6.7, 17.204], [3.736, 2.794, 16.53], [4.897, 3.021, 14.552], [4.408, 7.119, 13.518], [6.81, 6.548, 16.702]]}, "run_times": ["melt and quench of 2 cells with the learned potential PET-MAD, 64 runs (168 atoms): 3,576 to 6,918 s each on 4 vCPUs (AMD EPYC, Intel Xeon).", "r²SCAN relaxation, 127 runs (168 atoms): 183 to 1,219 s each on 16 vCPUs (AMD EPYC, Intel Xeon).", "HSE06 single point, 4 runs (168 atoms): 518 to 1,259 s each on 16 vCPUs (AMD EPYC, Intel Xeon)."]}